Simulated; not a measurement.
{"formula": "OsBr6F2", "space_group": "P2_1/c", "property": "electric field gradients and quadrupole couplings", "method": {"name": "r²SCAN+rVV10", "program": "dft", "known_error": "These runs use the DFT code's usual PAW data, as the ground state did."}, "notes": ["The gradients are for atoms at rest. Vzz is the tensor's principal value of largest size. A coupling is the size of eQVzz/h, for the isotope's tabulated quadrupole moment Q (Stone, IAEA, INDC(NDS)-0833, 2021). A site's number counts its element's sites in the structure's order.", "Spin–orbit coupling is left out, which can move the gradients at and beside Os. In our tests it moved some heavy elements' by next to nothing, and Bi's in Bi₂Se₃ by over half.", "We haven't compared a gradient at Os with measurement, so the known error doesn't cover it.", "The gradients are those of the magnetic state, whose order, uneven filling of the orbitals or slight distortion can give a site a gradient or an asymmetry that the structure's symmetry forbids. Where it makes a site's atoms differ, the largest is given. An NQR line leaves out the hyperfine field of that order, which would split it.", "The gradient at Os depends on how its open d shell is filled, which spin–orbit coupling, left out here, can change. In our tests on four salts of Fe with nearly degenerate d orbitals, the splittings were mostly 1.6 to 3 times too large.", "The remaining notes are on the crystal's structure and ground state.", "Without a U, the gap in r²SCAN+rVV10 of a compound with moments on an open d shell can be several times too narrow.", "With spin–orbit coupling a gap in r²SCAN+rVV10 is usually too narrow, so it needn't be nearer the real one than the gap without.", "The magnetic orders were compared without spin–orbit coupling, which is strong on Os, and can change which is lowest.", "r²SCAN+rVV10 can choose the wrong magnetic order, or give one to a crystal that really has none."], "caution": "Some of these results are doubtful; see the notes after them.", "structure": {"cell": {"a": 7.866, "b": 7.144, "c": 8.937, "beta": 107.59}, "sites": [["Os", "2a", 0, 0, 0], ["Br", "4e", 0.159, 0.1953, 0.5353], ["Br", "4e", 0.2671, 0.6925, 0.5029], ["Br", "4e", 0.4469, 0.1897, 0.7544], ["F", "4e", 0.0454, 0.5275, 0.7186]], "relaxed_in": "r²SCAN+rVV10", "starting_structure": "a calculated one from the Alexandria database"}, "values": {"sites": {"Os": {"Vzz_1e21_V_per_m2": 7.16, "asymmetry": 0.73, "Vzz_axis": "at 58° to its shortest bond (to F)", "isotope": "189Os", "quadrupole_coupling_size_MHz": 149, "highest_NQR_line_MHz": 80.8}, "Br1": {"Vzz_1e21_V_per_m2": -51.1, "asymmetry": 0.81, "isotope": "79Br", "quadrupole_coupling_size_MHz": 381, "highest_NQR_line_MHz": 210}, "Br2": {"Vzz_1e21_V_per_m2": -44.2, "asymmetry": 0.87, "isotope": "79Br", "quadrupole_coupling_size_MHz": 330, "highest_NQR_line_MHz": 184}, "Br3": {"Vzz_1e21_V_per_m2": 112, "asymmetry": 0.05, "isotope": "79Br", "quadrupole_coupling_size_MHz": 839, "highest_NQR_line_MHz": 420}, "F": {"Vzz_1e21_V_per_m2": 11.6, "asymmetry": 0.08}}}, "ground_state": {"method": "r²SCAN+rVV10", "program": "dft", "energy_above_hull_meV_per_atom": 48, "magnetic_order": "antiferromagnetic"}, "notes_on_the_results": {"notes": ["By Löwdin's projections in the DFT code, Os's d orbitals hold 6.20 electrons, and dxy + dx²−y² − (dxz + dyz)/2 − dz² is +0.05, with z along the axis of Vzz. These counts move charge from anions to cations, so they compare only between sites with like neighbours, and to about 0.03 electron. A positive imbalance makes Vzz more positive, but uneven p orbitals, which aren't counted, often outweigh it.", "Where the asymmetry is near 1, Vzz's sign and axis say little.", "The remaining notes are on the crystal's structure and ground state.", "The ground state's band edges weren't searched for again with spin–orbit coupling, so its gap with that may be too wide."]}, "run_times": {"this_property": ["r²SCAN+rVV10 single point with electric field gradients (36 atoms, 48 k-points, spin-polarised): 55 s on 16 vCPUs (Intel Xeon).", "r²SCAN+rVV10 single point (36 atoms, 48 k-points, spin-polarised): 2.4 min on 16 vCPUs (Intel Xeon).", "Together these used 53 vCPU-minutes."]}}